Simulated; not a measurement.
{"formula": "YCuSe2", "space_group": "P3m1", "property": "large polarons", "method": {"name": "r²SCAN, by Fröhlich's model and Feynman's solution of it, from the band masses, the Born charges and the vibrations at Γ", "program": "dft", "known_error": "In our tests on six simple semiconductors and halides, the electrons' coupling lay within 20% of the value that follows from measurements in five (listed by Devreese, arXiv:cond-mat/0004497) and was half of it in CuCl (whose measured phonon we took from memory), and holes, edges of d or f bands and compounds of Pb, Bi or Po weren't tested."}, "notes": ["Spin–orbit coupling is left out. Where an edge is made of the levels of Se, other than s levels, it can change that carrier's mass severalfold, and the other values change with the mass.", "Masses are in electron masses, at the polar phonons' energy from each band edge, and α is the Fröhlich coupling. The model leaves out short-range forces, which can trap a carrier whatever its α.", "The remaining notes are on the crystal's structure and ground state.", "r²SCAN puts Cu's and Ag's filled d levels too high, so such a compound's gap is typically 0.6 to 1.1 eV too narrow, and can close."], "caution": "Some of these results are doubtful; see the notes after them.", "values": {"electron_frohlich_coupling": 1.01, "electron_polaron_binding_meV": 27, "electron_polaron_mass_m_e": 0.9, "hole_frohlich_coupling": 0.764, "hole_polaron_binding_meV": 20, "hole_polaron_mass_m_e": 0.57, "mean_longitudinal_polar_phonon_meV": 26}, "structure": {"cell": {"a": 4.08, "c": 6.404}, "sites": [["Y", "1a", 0, 0, 0], ["Cu", "1b", "1/3", "2/3", 0.3844], ["Se", "1b", "1/3", "2/3", 0.7628], ["Se", "1c", "2/3", "1/3", 0.2737]], "relaxed_in": "r²SCAN", "starting_structure": "a calculated one from the Materials Project"}, "ground_state": {"method": "r²SCAN", "program": "dft", "energy_above_hull_meV_per_atom": 12, "magnetic_order": "none"}, "notes_on_the_results": {"notes": ["ε∞ is 8.57 and ε₀ is 14.9, and 1/ε∞ − 1/ε₀, as a mean over directions, is 0.0488. The longitudinal polar modes that screen most lie between 23 and 30 meV.", "Electrons, at L: the conductivity mass is 0.71, and α uses ⟨√m⟩² = 0.85. Summed over the polar modes, α is 1.01, and with a mean phonon of 26 meV the length √(ħ/2mω) is 13.0 Å. The polaron is bound by 27.0 meV, and its mass is 0.90. With the band's anisotropy, the coupling is taken to add to the polaron's mass as α = 1.26 would in a round band. By direction and band, the masses run from about 0.36 to 2.4 or more, so one mass stands for them only roughly.", "Holes, at Γ: the conductivity mass is 0.49, and α uses ⟨√m⟩² = 0.49, over 2 bands. Summed over the polar modes, α is 0.76, and with a mean phonon of 26 meV the length √(ħ/2mω) is 17.1 Å. The polaron is bound by 20.4 meV, and its mass is 0.57. With the band's anisotropy, the coupling is taken to add to the polaron's mass as α = 0.84 would in a round band. By direction and band, the masses run from about 0.21 to 1.5 or more, so one mass stands for them only roughly.", "With so narrow a calculated gap, ε∞ and a light band's mass can be far off, and the polarons' values with them.", "The remaining notes are on the crystal's structure and ground state.", "Another structure of this formula, one built by analogy with a form of CuScSe₂, in space group C2/m, lies 9 meV per atom below the crystal."]}, "run_times": {"this_property": ["r²SCAN DFPT Γ-point phonons, permittivity and Born charges with their ground state (4 atoms, 240 k-points, further k-points of its own for the field's response): 39 s on 4 vCPUs (AMD EPYC).", "r²SCAN single point with band energies, 2 runs (4 atoms, 144 k-points): 4 s (bands at 98 k-points) and 4 s (bands at 56 k-points) on 4 vCPUs (AMD EPYC).", "Together these used 3.1 vCPU-minutes."]}}